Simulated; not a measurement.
{"formula": "MnS", "space_group": "F-43m", "property": "effective masses", "method": {"name": "r²SCAN without spin–orbit coupling or phonons, as the bare bands' conductivity masses, averaged over each edge's carriers at 300 K", "program": "The DFT code and BoltzTraP2 26.3.1"}, "notes": ["The distance to the next band is the least at one k-point, among the states within 0.1 eV of the edge.", "The masses are averaged over magnetic domains.", "The moments are held in their order, which a real crystal may have lost at 300 K. Another order, even of nearly the same energy, can halve or double a heavy mass.", "The magnetic cell is 4 times as large as the crystal's primitive cell. That folds the bands, so the next band can be the same one, brought from another wavevector.", "The remaining notes are on the crystal's structure and ground state.", "r²SCAN can choose the wrong magnetic order, or give one to a crystal that really has none."], "caution": "Some of these results are doubtful; see the notes after them.", "values": {"electron_mass_mₑ": 1.2, "electron_density_of_states_mass_mₑ": 1.1, "effective_density_of_conduction_states_at_300_K_per_cm3": 3.1e+19, "distance_to_the_next_conduction_band_of_its_spin_eV": 0.6, "hole_mass_mₑ": 3.9, "hole_density_of_states_mass_mₑ": 8.9, "effective_density_of_valence_states_at_300_K_per_cm3": 6.7e+20, "distance_to_the_next_valence_band_of_its_spin_eV": 0.0}, "structure": {"cell": {"a": 5.541}, "sites": [["Mn", "4a", 0, 0, 0], ["S", "4c", 0.25, 0.25, 0.25]], "relaxed_in": "r²SCAN", "starting_structure": "a measured one from the Crystallography Open Database"}, "ground_state": {"method": "r²SCAN", "program": "dft", "energy_above_hull_meV_per_atom": 0, "magnetic_order": "antiferromagnetic"}, "notes_on_the_results": {"notes": ["The remaining notes are on the crystal's structure and ground state.", "In its magnetic order, a distortion strains the crystal by up to 0.5%, which is averaged out in the structure that is given.", "Without a U, the gap in r²SCAN of a compound with moments on an open d shell can be several times too narrow."], "on_the_method": {"known_error": "We have no test on magnets or on bands as narrow as its holes', whose masses depend strongly on the functional, and whose real carriers often hop as small polarons."}}, "run_times": {"this_property": ["r²SCAN single point with band energies, 3 runs (8 atoms, 256 k-points, spin-polarised): from 28 s (bands at 1 k-point) to 47 s (bands at 46 k-points) on 4 vCPUs (AMD EPYC), summing to 1.9 min.", "r²SCAN single point with band energies, 3 runs (8 atoms, 256 k-points, spin-polarised): from 20 s (bands at 243 k-points) to 26 s (bands at 320 k-points) on 16 vCPUs (AMD EPYC), summing to 71 s.", "BoltzTraP2, band interpolation and Boltzmann transport (8 atoms, 10 bands, 284 irreducible k-points): 7 s on 4 vCPUs (AMD EPYC).", "Together these used 27 vCPU-minutes."]}}